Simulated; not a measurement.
{"formula": "C8H24AuIP2", "space_group": "Cmcm", "property": "orbital make-up of the electronic states", "method": {"name": "r²SCAN+rVV10, with Löwdin's projections of the states", "program": "our DFT code", "known_error": "In our tests on 61 crystals, our DFT code and VASP agreed within 0.05 eV on a centre and 1 point on a share nine times in ten, but another choice of orbitals often changes a share by 10 to 60% of itself, and typically moves a centre by 0.1 eV, or by 0.3 for an early metal's d and 0.7 for a metal's p."}, "notes": ["Our DFT code projects the states on free atoms' orbitals, made orthogonal by Löwdin's method, and our own script averages over energy, so counts and shares are approximate.", "A shell's centre is the mean energy of the middle 80% of its filled states, over all its element's atoms, and its marks are the means around their 10% and 90% points. Its count includes its share of the bonds, so a formally empty shell has one too.", "Energies are from the valence-band top, and states are counted down to −12 eV, or −17 for C 2p, P 3p and I 5p. A shell may have gaps between its marks, so its centre is a mean and needn't be a level. Weight in a distant band can pull a mark far out, and the centre too.", "The shares of the highest filled and the lowest empty state are means over any states that are degenerate with them. Those within 0.3 eV can differ, since a flatter band nearby can outweigh that state.", "The rest of the states lies in shells that aren't named, such as most elements' outer s, or in no orbital, as between the atoms. At the lowest empty state it is so large that the named shells are a poor description. Most metals' empty p shells aren't projected on, so their neighbours' counts and shares take in part of that weight.", "These states are calculated without spin–orbit coupling, which would split Au 5d and I 5p.", "The remaining notes are on the crystal's structure and ground state.", "In a crystal of molecules, the gap in r²SCAN+rVV10 was typically 35 to 45% narrower than by G₀W₀ in our tests.", "With spin–orbit coupling a gap in r²SCAN+rVV10 is usually too narrow, so it needn't be nearer the real one than the gap without."], "values": {"filled_shells": {"Au 5d": {"electrons_per_atom": 9.2, "centre_eV": -3.92, "lower_mark_eV": -6.0, "upper_mark_eV": -2.7}, "C 2p": {"electrons_per_atom": 3.6, "centre_eV": null, "lower_mark_eV": null, "upper_mark_eV": -2.4}, "P 3p": {"electrons_per_atom": 2.9, "centre_eV": null, "lower_mark_eV": null, "upper_mark_eV": -1.3}, "H 1s": {"electrons_per_atom": 0.6, "centre_eV": -5.05, "lower_mark_eV": -7.5, "upper_mark_eV": -3.3}, "I 5p": {"electrons_per_atom": 5.7, "centre_eV": -0.11, "lower_mark_eV": -0.3, "upper_mark_eV": 0.0}}, "shares_within_0.3_eV_of_the_valence_band_top_percent": {"I 5p": 91, "C 2p": 5, "P 3p": 1, "H 1s": 1, "the rest": 2}, "shares_within_0.3_eV_of_the_conduction_band_bottom_percent": {"C 2p": 26, "P 3p": 16, "Au 5d": 13, "H 1s": 11, "the rest": 34}, "shares_of_the_highest_filled_state_percent": {"I 5p": 88, "C 2p": 9, "P 3p": 2, "the rest": 2}, "shares_of_the_lowest_empty_state_percent": {"H 1s": 20, "P 3p": 19, "C 2p": 11, "the rest": 49}}, "structure": {"cell": {"a": 10.907, "b": 20.397, "c": 7.392}, "sites": [["Au", "4c", 0, 0.0701, 0.25], ["C", "8g", 0.1266, 0.9923, 0.25], ["C", "8g", 0.1508, 0.2304, 0.25], ["C", "16h", 0.2693, 0.1288, 0.0562], ["P", "8g", 0.1705, 0.1426, 0.25], ["H", "8g", 0.2225, 0.0071, 0.25], ["H", "8g", 0.2422, 0.2526, 0.25], ["H", "16h", 0.1012, 0.245, 0.1286], ["H", "16h", 0.108, 0.0374, 0.6306], ["H", "16h", 0.149, 0.3406, 0.5718], ["H", "16h", 0.2198, 0.1429, 0.5662], ["H", "16h", 0.2044, 0.4226, 0.5465], ["I", "4c", 0, 0.7888, 0.25]], "relaxed_in": "r²SCAN+rVV10", "starting_structure": "a calculated one from the Materials Project"}, "ground_state": {"method": "r²SCAN+rVV10", "program": "our DFT code", "energy_above_hull_meV_per_atom": 55, "magnetic_order": "none"}, "notes_on_the_results": {"notes": ["Part of C 2p lies far down, among the s bands, which pull its lower mark down to −6.9 eV, and can pull its centre too, which comes out at −4.83 eV, so neither is given as a value.", "Part of P 3p lies far down, among the s bands, which pull its lower mark down to −12.4 eV, and can pull its centre too, which comes out at −4.92 eV, so neither is given as a value."]}, "run_times": {"this_property": ["Our DFT code, r²SCAN+rVV10 single point with density of states (72 atoms, 36 k-points, 288-point k-mesh for the density of states): 2.5 min on 16 vCPUs (Intel Xeon)."]}}